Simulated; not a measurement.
{"formula": "YMnAl", "space_group": "Imma", "property": "plasma frequency and Fermi velocity", "method": {"name": "r²SCAN", "program": "The DFT code and BoltzTraP2 26.3.1", "known_error": "In our tests on 28 metals, its plasma frequencies missed the measured ones by 13% in the median and were mostly too high, most of all in the magnets Fe and FeSn, at 1.7 and 2.6 times the measured."}, "notes": ["BoltzTraP2 interpolated the bands from 1214 irreducible k-points. The sums over the Fermi surface are at 300 K, without spin–orbit coupling. The plasma frequency is Drude's, unscreened. All electrons are taken to have one mean free path λ, which isn't calculated. Correlations that make electrons heavier are left out.", "These are the figures of the magnetic order that is given, and can change much with that order.", "The remaining notes are on the crystal's structure and ground state.", "r²SCAN can give a metal moments that are too large, or that the real one lacks, and can choose the wrong order.", "r²SCAN's large moments on Mn made several metals' volumes over 5% too large in our tests."], "structure": {"cell": {"a": 5.469, "b": 5.651, "c": 7.823}, "sites": [["Y", "4e", 0, 0.25, 0.6238], ["Mn", "4c", 0.25, 0.25, 0.25], ["Al", "4a", 0, 0, 0]], "relaxed_in": "r²SCAN", "starting_structure": "a calculated one from the Materials Project"}, "values": {"plasma_frequency_eV": 3.66, "rms_fermi_velocity_1e5_m_per_s": 3.56, "resistivity_times_mean_free_path_1e-16_ohm_m2": 14.6, "lowest_plasma_frequency_eV": 3.41, "highest_plasma_frequency_eV": 3.87, "resistivity_times_mean_free_path_along_best_axis_1e-16_ohm_m2": 13.6, "resistivity_times_mean_free_path_along_worst_axis_1e-16_ohm_m2": 16.2}, "ground_state": {"method": "r²SCAN", "program": "dft", "energy_above_hull_meV_per_atom": 0, "magnetic_order": "antiferromagnetic"}, "notes_on_the_results": {"notes": ["The plasma frequency is 3.87 eV along c, 3.68 along b and 3.41 along a, with a root mean square of 3.66. On their own k-mesh, these sums have 0.82 states per eV and atom at the Fermi level.", "The resistivity times λ is 13.6 × 10⁻¹⁶ Ω m² along b, 14.3 along c and 16.2 along a, with a harmonic mean of 14.6."]}, "run_times": {"this_property": ["r²SCAN single point with band energies, 5 runs (6 atoms, 9×9×9 k-mesh, spin-polarised): from 15 s (bands at 320 k-points) to 41 s (bands at 1,214 k-points) on 16 vCPUs (AMD EPYC), summing to 1.9 min.", "BoltzTraP2, band interpolation and Boltzmann transport, 3 runs (6 atoms, 10 bands): from 8 s (164 irreducible k-points) to 18 s (1,214 irreducible k-points) on 4 vCPUs (AMD EPYC), summing to 35 s.", "Together these used 32 vCPU-minutes."]}}